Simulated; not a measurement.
{"formula": "Ge2Ta2O7", "space_group": "Cmc2_1", "property": "orbital make-up of the electronic states", "method": {"name": "r²SCAN, with Löwdin's projections of the states", "program": "our DFT code", "known_error": "In our tests on 61 crystals, our DFT code and VASP agreed within 0.05 eV on a centre and 1 point on a share nine times in ten, but another choice of orbitals often changes a share by 10 to 60% of itself, and typically moves a centre by 0.1 eV, or by 0.3 for an early metal's d and 0.7 for a metal's p."}, "notes": ["Our DFT code projects the states on free atoms' orbitals, made orthogonal by Löwdin's method, and our own script averages over energy, so counts and shares are approximate.", "A shell's centre is the mean energy of the middle 80% of its filled states, over all its element's atoms, and its marks are the means around their 10% and 90% points. Its count includes its share of the bonds, so a formally empty shell has one too.", "What a shell has below the lowest energy that is counted, as in the 2s bands of N, O and F, is left out, so its count can be short.", "Energies are from the valence-band top, and states are counted down to −12 eV, or −17 for Ge 4s. A shell may have gaps between its marks, so its centre is a mean and needn't be a level. Weight in a distant band can pull a mark far out, and the centre too.", "The shares of the highest filled and the lowest empty state are means over any states that are degenerate with them. Those within 0.3 eV can differ, since a flatter band nearby can outweigh that state.", "The rest of the states lies in shells that aren't named, such as most elements' outer s, or in no orbital, as between the atoms. Most metals' empty p shells aren't projected on, so their neighbours' counts and shares take in part of that weight.", "These states are calculated without spin–orbit coupling, which would split Ta 5d.", "The remaining notes are on the crystal's structure and ground state.", "The gap in r²SCAN is typically 20 to 30% too narrow, by our tests."], "structure": {"cell": {"a": 3.907, "b": 26.117, "c": 5.691}, "sites": [["Ge", "4a", 0, 0.0672, 0], ["Ge", "4a", 0, 0.2116, 0.3516], ["Ta", "4a", 0, 0.3374, 0.4053], ["Ta", "4a", 0, 0.4449, 0.9353], ["O", "4a", 0, 0.0577, 0.3508], ["O", "4a", 0, 0.1495, 0.9347], ["O", "4a", 0, 0.2768, 0.2201], ["O", "4a", 0, 0.2981, 0.6849], ["O", "4a", 0, 0.3863, 0.1219], ["O", "4a", 0, 0.4059, 0.603], ["O", "4a", 0, 0.494, 0.1676]], "relaxed_in": "r²SCAN", "starting_structure": "a calculated one from the Alexandria database"}, "values": {"filled_shells": {"Ge 4s": {"electrons_per_atom": 1.7, "centre_eV": -4.45, "lower_mark_eV": -8.3, "upper_mark_eV": -0.4}, "Ge 4p": {"electrons_per_atom": 1.1, "centre_eV": -3.48, "lower_mark_eV": -5.9, "upper_mark_eV": -0.5}, "Ta 5d": {"electrons_per_atom": 2.3, "centre_eV": -4.77, "lower_mark_eV": -6.8, "upper_mark_eV": -2.4}, "O 2p": {"electrons_per_atom": 4.9, "centre_eV": -3.58, "lower_mark_eV": -6.4, "upper_mark_eV": -1.5}}, "shares_within_0.3_eV_of_the_valence_band_top_percent": {"O 2p": 50, "Ge 4s": 32, "Ge 4p": 14, "Ta 5d": 2, "the rest": 2}, "shares_within_0.3_eV_of_the_conduction_band_bottom_percent": {"Ta 5d": 89, "O 2p": 6, "Ge 4p": 5, "the rest": 1}, "shares_of_the_highest_filled_state_percent": {"O 2p": 50, "Ge 4s": 33, "Ge 4p": 15, "Ta 5d": 1, "the rest": 1}, "shares_of_the_lowest_empty_state_percent": {"Ta 5d": 90, "Ge 4p": 6, "O 2p": 3}}, "ground_state": {"method": "r²SCAN", "program": "our DFT code", "energy_above_hull_meV_per_atom": 160, "magnetic_order": "none"}, "run_times": {"this_property": ["Our DFT code, r²SCAN single point with density of states (22 atoms, 245 k-points, 1,960-point k-mesh for the density of states): 2.4 min on 16 vCPUs (AMD EPYC)."]}}